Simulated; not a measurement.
{"formula": "BaZr2Se4", "space_group": "Cmcm", "property": "Bader charges", "method": {"name": "r²SCAN+rVV10, with Bader's analysis of the density", "program": "our DFT code", "known_error": "In our tests on over 100 crystals, our DFT code's and VASP's mean charges of an element differed by 0.01 e in the median, and by about 0.3 e at most, in perchlorates, where our DFT code's match a calculation with all the electrons."}, "notes": ["Sites are numbered by element in the order of the structure's list, and are given only where an element's atoms differ by 0.05 e or more.", "A Bader charge is not an oxidation state: in a salt it's usually smaller, and in an alloy it also counts how the atoms share the space.", "Our own script averages the atoms' charges, and gives any maximum of the density on a bond between two like atoms of a non-metal or metalloid to those atoms.", "Electrons between the atoms, as in an electride, count as an atom's unless the density has a maximum there."], "structure": {"cell": {"a": 4.1, "b": 12.87, "c": 13.507}, "sites": [["Ba", "4c", 0, 0.117, 0.25], ["Zr", "8f", 0, 0.379, 0.0588], ["Se", "4a", 0, 0, 0], ["Se", "4c", 0, 0.4258, 0.25], ["Se", "8f", 0, 0.2626, 0.6076]], "relaxed_in": "r²SCAN+rVV10", "starting_structure": "a calculated one from the Alexandria database"}, "values": {"mean_charges_e": {"Ba": 1.42, "Zr": 1.81, "Se": -1.26}, "charges_of_unlike_sites_e": {"Se1": -1.39, "Se2": -1.21, "Se3": -1.22}, "mean_basin_volumes_Å3": {"Ba": 25.4, "Zr": 14.9, "Se": 30.7}}, "ground_state": {"method": "r²SCAN+rVV10", "program": "our DFT code", "energy_above_hull_meV_per_atom": 87, "magnetic_order": "none"}, "run_times": {"this_property": ["Our DFT code, r²SCAN+rVV10 single point with Bader charges (14 atoms, 240 k-points): 29 s on 16 vCPUs (Intel Xeon)."]}}